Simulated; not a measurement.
{"formula": "LaAlH6", "space_group": "R-3m", "property": "Seebeck coefficient against doping and temperature", "of": {"carriers": "holes"}, "method": {"name": "Boltzmann equation at a constant relaxation time, on HSE06's bands with spin–orbit coupling, as our own script fitted them to its levels and r²SCAN's", "program": "The DFT code and BoltzTraP2 26.3.1", "known_error": "In our only tests with gaps over 1 eV in r²SCAN, on three oxides and TiCoSb, whose gaps reach 2.2 eV, it fell short of all 14 measured coefficients, typically by a third."}, "notes": ["BoltzTraP2 interpolated the bands from 505 k-points that symmetry leaves distinct, and misses further points near the edges by about 1 meV.", "Each mass is that of one parabolic band with as many holes and the same conductivity or Seebeck coefficient.", "The values without an axis are for grains of all orientations side by side.", "While one sign of carrier conducts, the coefficient depends on how the relaxation time changes with energy, and not on its length. The second set of values has scattering in proportion to the density of states, which in doped crystals missed measurements by more, nearly always falling short, and sometimes had the wrong sign.", "Doping only moves the Fermi level in the static crystal's bands, which is crude at 10²¹ per cm³. Phonon drag and polarons are left out, and whether the crystal can be so doped or so heated isn't calculated.", "The remaining notes are on the crystal's structure and ground state.", "The gap in r²SCAN is typically 20 to 30% too narrow, by our tests."], "caution": "Some of these results are doubtful; see the notes after them.", "values": {"net_doping_per_cm3": [1e+18, 1e+19, 1e+20, 1e+21], "seebeck_coefficient_microvolt_per_K": {"300 K": [596, 398, 208, 63], "600 K": [686, 488, 293, 124], "900 K": [749, 551, 355, 178]}, "seebeck_coefficient_with_scattering_by_density_of_states_microvolt_per_K": {"300 K": [549, 352, 168, 37], "600 K": [635, 437, 243, 71], "900 K": [684, 486, 289, 107]}, "seebeck_coefficient_by_axis_microvolt_per_K": {"a": {"300 K": [598, 400, 209, 64], "600 K": [687, 489, 293, 121], "900 K": [745, 546, 350, 170]}, "c": {"300 K": [593, 395, 204, 62], "600 K": [686, 488, 293, 132], "900 K": [759, 561, 366, 195]}}, "conductivity_over_relaxation_time_1e18_per_ohm_m_s": {"300 K": [0.033, 0.33, 3.3, 31], "600 K": [0.032, 0.31, 3.1, 29], "900 K": [0.03, 0.3, 2.9, 28]}, "conductivity_over_relaxation_time_by_axis_1e18_per_ohm_m_s": {"a": {"300 K": [0.035, 0.35, 3.4, 33], "600 K": [0.033, 0.33, 3.3, 31], "900 K": [0.031, 0.31, 3.1, 29]}, "c": {"300 K": [0.03, 0.3, 2.9, 26], "600 K": [0.028, 0.28, 2.7, 26], "900 K": [0.027, 0.27, 2.7, 26]}}, "fermi_level_below_the_valence_band_top_eV": {"300 K": [-0.12, -0.05, 0.01, 0.16], "600 K": [-0.29, -0.17, -0.04, 0.14], "900 K": [-0.48, -0.3, -0.12, 0.11]}, "conductivity_mass_in_electron_masses": {"300 K": [0.85, 0.85, 0.86, 0.92], "600 K": [0.89, 0.9, 0.9, 0.96], "900 K": [0.95, 0.95, 0.96, 1.0]}, "seebeck_mass_in_electron_masses": {"300 K": [2.2, 2.2, 2.2, 2.1], "600 K": [2.2, 2.2, 2.2, 2.4], "900 K": [2.4, 2.4, 2.4, 2.6]}, "highest_power_factor_over_relaxation_time_1e10_W_per_m_K2_s": {"300 K": 16, "600 K": 45, "900 K": 88}, "doping_at_that_power_factor_per_cm3": {"300 K": 3e+20, "600 K": 1e+21, "900 K": 1e+21}, "seebeck_coefficient_at_that_power_factor_microvolt_per_K": {"300 K": 137, "600 K": 124, "900 K": 178}, "gap_of_these_bands_eV": 3.36}, "structure": {"cell": {"a": 6.522, "c": 6.298}, "sites": [["La", "3a", 0, 0, 0], ["Al", "3b", 0, 0, 0.5], ["H", "18h", 0.1175, 0.8825, 0.6741]], "relaxed_in": "r²SCAN", "starting_structure": "a calculated one from the Materials Project"}, "ground_state": {"method": "r²SCAN", "program": "dft", "energy_above_hull_meV_per_atom": 0, "magnetic_order": "none"}, "notes_on_the_results": {"notes": ["The bands are r²SCAN's, corrected by a fit to HSE06's own levels at 82 k-points. Near the edges the fit misses a point that is left out of it by about 7 meV, on average.", "The bands have a gap of 3.36 eV, against a gap of 2.95 eV in r²SCAN with spin–orbit coupling. HSE06 places f bands only roughly, so these results would be unreliable if the narrow f bands of La lay near a band edge, which this calculation doesn't tell.", "Within 0.3 eV of their top, the valence bands have maxima at the zone-boundary point k = (0.5, 0, 0.5) (3 valleys). Here k is in the reciprocal axes of the conventional cell. Valleys with a barrier of under 15 meV between them count as one.", "The highest power factor is sought among the dopings of 10¹⁷ to 10²¹ per cm³ that give the coefficient the carriers' own sign, and leave the Fermi level within 0.5 eV of the gap. At 600 and 900 K it is still rising at one of those limits."]}, "run_times": {"this_property": ["r²SCAN+SOC single point with band energies, 4 runs (8 atoms, 128 k-points): from 5 s (bands at 72 k-points) to 9 s (bands at 235 k-points) on 16 vCPUs (AMD EPYC), summing to 28 s.", "r²SCAN+SOC single point with band energies, 2 runs (8 atoms, 128 k-points): 6 s (bands at 14 k-points) and 7 s (bands at 26 k-points) on 4 vCPUs.", "Gaussian-process model of a hybrid's correction to the bands, 4 runs: 1 to 2 s each on 4 vCPUs (AMD EPYC), summing to 7 s.", "HSE06+SOC single point with band energies, 3 runs (8 atoms, 80 k-points, light settings): from 24 s (bands at 28 k-points) to 28 s (bands at 20 k-points) on 16 vCPUs (AMD EPYC), summing to 77 s.", "BoltzTraP2, band interpolation and Boltzmann transport (8 atoms, 4 bands, 505 irreducible k-points): 8 s on 4 vCPUs (AMD EPYC).", "BoltzTraP2, band interpolation and search for valleys (8 atoms, 4 bands, 505 irreducible k-points): 5 s on 4 vCPUs (AMD EPYC).", "Together these used 30 vCPU-minutes."]}}